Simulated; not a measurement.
{"formula": "Ni3Cr2Sb(PO4)6", "space_group": "R3", "property": "magnetic ground state among collinear orders", "method": {"name": "r²SCAN+U (U = 2.4 eV on Ni and 1 eV on Cr)", "program": "dft", "known_error": "On oxides and halides with a U in our tests, it told rightly whether a magnet has a net moment or is an antiferromagnet in 158 of 184, missed measured ordered moments by 0.3 μB on average, and gave an order to 10 of 11 that really have none. Its competing phases and elements may have used any of our builds. Put on one zero, their energies agreed within 0.13 meV per atom in nine of ten, but about one magnetic run in fifty ended in another state."}, "notes": ["The moments are spins alone, and a site's is that within a sphere whose radius is about 0.4 of its atom's shortest bond.", "A label such as Ni1 counts that element's sites, in the structure's order.", "The values with spin–orbit coupling rest on a further run, with no atom moved and the spins started along c. All the others leave it out.", "The polarisation is averaged over about 0.1 eV."], "caution": "Some of these results are doubtful; see the notes after them.", "structure": {"cell": {"a": 8.558, "c": 20.01}, "sites": [["Ni", "3a", 0, 0, 0], ["Ni", "3a", 0, 0, 0.2135], ["Ni", "3a", 0, 0, 0.498], ["Cr", "3a", 0, 0, 0.3566], ["Cr", "3a", 0, 0, 0.8607], ["Sb", "3a", 0, 0, 0.7116], ["P", "9b", 0.0061, 0.7074, 0.1055], ["P", "9b", 0.034, 0.3643, 0.2704], ["O", "9b", 0.0135, 0.2067, 0.6688], ["O", "9b", 0.0088, 0.8366, 0.7824], ["O", "9b", 0.006, 0.1765, 0.2874], ["O", "9b", 0.0042, 0.7966, 0.1688], ["O", "9b", 0.1313, 0.6715, 0.7086], ["O", "9b", 0.1447, 0.4572, 0.2108], ["O", "9b", 0.1617, 0.6664, 0.0937], ["O", "9b", 0.1676, 0.4879, 0.5937]], "relaxed_in": "r²SCAN+U (U = 2.4 eV on Ni and 1 eV on Cr)", "starting_structure": "a calculated one from the Materials Project"}, "values": {"magnetic_order": "ferromagnetic", "kind_of_order_is_decided_in_this_method": false, "net_moment_μB_per_formula_unit": 11.0, "magnetisation_T": 0.3, "site_moments_μB": {"Ni1": 1.6, "Ni2": 1.7, "Ni3": 1.57, "Cr1": 2.51, "Cr2": 2.49, "O5": -0.04}, "spin_polarisation_at_fermi_level_percent": 99, "whole_band_gap_of_the_insulating_spin_eV": 3.18, "with_spin_orbit": {"sizes_of_spin_moments_μB": {"Ni": {"from": 1.57, "to": 1.69}, "Cr": 2.5}, "net_spin_moment_μB_per_formula_unit": 11.0}, "without_it_on_the_same_k_points": {"sizes_of_spin_moments_μB": {"Ni": {"from": 1.57, "to": 1.7}, "Cr": 2.5}, "net_spin_moment_μB_per_formula_unit": 11.0}, "list_of_orders": [{"order": "parallel spins", "energy_meV_per_magnetic_atom": 0}, {"order": "spins opposed in all of the Cr2–Ni1 pairs at 2.79 Å, all of the Cr1–Ni3 pairs at 2.83 Å, all of the Cr1–Ni2 pairs at 2.86 Å and all of the Ni1–Ni2 pairs at 4.27 Å", "energy_meV_per_magnetic_atom": 0.2}, {"order": "spins opposed in none of the Cr2–Ni1 pairs at 2.79 Å, none of the Cr1–Ni3 pairs at 2.83 Å, all of the Cr1–Ni2 pairs at 2.86 Å and all of the Ni1–Ni2 pairs at 4.27 Å", "energy_meV_per_magnetic_atom": 0.6}, {"order": "Cr opposed to Ni (spins opposed in all of the Cr2–Ni1 pairs at 2.79 Å, all of the Cr1–Ni3 pairs at 2.83 Å, all of the Cr1–Ni2 pairs at 2.86 Å and none of the Ni1–Ni2 pairs at 4.27 Å)", "energy_meV_per_magnetic_atom": 2.5}]}, "ground_state": {"method": "r²SCAN+U", "program": "dft", "energy_above_hull_meV_per_atom": 120}, "notes_on_the_results": {"notes": ["By their coarse meshes of k-points, the list's energies can be several meV off.", "The magnetic order is undecided, since the lowest states are too close to rank with confidence. One of them has opposed spins and no net moment, and the values are for another.", "No state is clearly lower than this one, of those found from 42 collinear starts. The list's distances and energies, per Ni or Cr atom, are from rougher runs with fewer k-points, on the structure relaxed from parallel spins. With the two compared states relaxed and with the full k-points, the best other state lies 0.9 meV per Ni or Cr atom lower. That is so slight that parallel spins are shown by convention. The list leaves out further states, from +1.2 up.", "The electrons with a U may settle in several states, and this is the lowest that a search found in this cell.", "The ground state's Fermi level lies about 0.1 eV below a gap of about 1.9 eV, with 1 hole between them for every 36 atoms. A functional without exact exchange, or a high symmetry, can spread out a carrier that the real crystal traps. It is a half-metal, with its gap in the minority spin.", "The crystal comes out as a metal with its U, which suits insulators: a U favours moments, and an order of charges or orbitals that would open a gap can be missed."]}}